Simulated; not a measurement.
{"step": "CHOH* → CH* + OH*", "face": "tetragonal MoSi₂(112)", "about": "Part of a network of reactions for the thermal atomic layer deposition of MoSi2 on itself. The slab was cut from the crystal at rev-vdW-DF2's lattice (a = 3.215, c = 7.867 Å), and is 8.3 Å thick, with its lowest 57% of atoms held and Si outermost. In rev-vdW-DF2 it had the lowest surface energy of 19 endings of 9 low-index faces that aren't polar, each in its smallest cell, at chemical potentials midway between those of the film's equilibria with its two neighbouring solids. In rev-vdW-DF2's tests of this slab with Cl, CO and an adatom, a finer k-mesh than the energies' moved an energy of adsorption by up to 0.02 eV (1.8%), a wider cell (where the site was the same) by 0.03 eV (2.3%), and more held layers by 0.09 eV (7.4%), where the percentages are of those energies' mean size. Its outer atoms shift off their symmetric places, in patterns that lie within 0.02 eV a cell of one another. The film is taken to be this form of the crystal, though it may grow in another, or be amorphous.", "method": "Plane-wave PAW DFT in our DFT code. rev-vdW-DF2 made the structures and vibrations, from starts that learned potentials proposed, and r²SCAN+rVV10, optB88-vdW and RPBE are single points on those structures. optB88-vdW is close kin to rev-vdW-DF2, so their agreement shows little, and RPBE has no dispersion, so it binds large fragments too weakly. A star marks what is adsorbed. Each fragment is alone in its cell on a clean face, where a film that grows is crowded and rough. Energies are electronic, with no zero-point energy unless they say so. The slab is Mo24Si60, with its lowest 48 atoms held, in a cell of 1.24 nm² by 25 Å, with a dipole correction. Its k-mesh is 2×2 shifted for structures and 3×3 for energies, which are extrapolated from a Gaussian smearing of 0.2 eV. Each energy had a search for lower electronic states. rev-vdW-DF2's also tested for a magnet, and the other methods have spin only where it found one. Wavenumbers are with the slab held still, so by the reduced mass the stretch of a bond to one of its atoms is too low, by up to about half where that atom is much the lighter. Reactants and products are each at their lowest found, and apart, from runs that aren't among those timed here. Atoms count as bonded within 1.22 times the sum of their covalent radii plus 0.1 Å, and hollows of different stacking aren't told apart.", "search": "The learned potential PET-MAD began 18 scans and 40 guesses with the bonds half made, and refined the lowest, which it also tried at 24 other places. Another learned potential climbed from 32 copies of the lowest tops. DFT tried 2 of the lowest paths, and a lower one may exist. Moves between sites and conformers are taken to be faster than the step. One calculator jumped between all these structures, which is the likely cause of any warning on its trajectory's energy.", "known_errors": ["Against 15 barriers of small molecules on Ru, Rh, Ir and NiAl, derived from measurements (three are those of functionals that match molecular beams, one of them RPBE), the mean absolute error was 0.41 eV (46% of the mean size) in rev-vdW-DF2, 0.50 (55%) in r²SCAN+rVV10, 0.35 (39%) in optB88-vdW and 0.16 (18%) in RPBE. On average rev-vdW-DF2 put the 7 from the gas 0.56 eV (77%) too low, the 5 splittings on the surface 0.29 eV (31%) too low and the 3 recombinations 0.28 eV (22%) too high. In rev-vdW-DF2, 29 differences between them of over 0.2 eV (0.87 on average) were 58% off, and 86% had the right sign. So rev-vdW-DF2 missed our pass mark (0.2 eV and 25%, with differences under 50% off and 85% right in sign). RPBE met it. Trends between faces are barely tested. No measured case had a halogen, a precursor or a large ligand, or was on Mo or a silicide.", "A random 162 steps were searched again on PET-MAD alone, about three times as hard and from another seed. In rev-vdW-DF2 its top was over 0.1 eV lower (about 14% of a typical barrier) in 24, and that much higher in 11. Only 10 of the lower ones were converged saddles that lead to the products, and those were at most 0.5 eV lower.", "As a test of the program alone, VASP made r²SCAN+rVV10 single points on the same structures for 1099 steps of smaller fragments without spin. Its barriers differed from our DFT code's by a mean 0.004 eV (0.6% of their mean size), and by at most 0.03."], "outcome": "The top is a saddle that was converged on DFT's forces, with a negative curvature along its mode. DFT relaxations from its two sides gave the structures before and after it. Those could stop at 0.05 eV/Å, so either may be a shelf and no true minimum.", "top_above_the_reactants_eV": {"rev-vdW-DF2": 0.6, "r²SCAN+rVV10": 0.6, "optB88-vdW": 0.57, "RPBE": 0.72, "range": "0.15 eV, 24% of their mean size (0.03 eV without RPBE)"}, "reaction_energy_eV": {"rev-vdW-DF2": -1.89, "r²SCAN+rVV10": -2.07, "optB88-vdW": -1.96, "RPBE": -1.88, "range": "0.19 eV, 10% of their mean size (0.18 eV without RPBE)", "signs": "agree"}, "rates": {"about": "By transition-state theory, at kT/h over the highest in free energy of the top and the two sides, with no tunnelling, diffusion or count of equivalent paths. Where two fragments meet, a constant is per site, and is to be multiplied by both coverages. The adsorbate's atoms vibrate harmonically on a rigid slab, with imaginary modes and those under 50 cm⁻¹ raised to that, which understates the entropy of what is loosely bound.", "°C": [200, 300, 400], "forward": {"rev-vdW-DF2_zero_point_change_to_the_top_eV": -0.04, "rev-vdW-DF2_prefactor_over_the_top_at_300_°C_per_s": "3.7e+12", "log10_rate_constant_per_s": {"rev-vdW-DF2": [6.6, 7.7, 8.5], "r²SCAN+rVV10": [6.6, 7.7, 8.4], "optB88-vdW": [6.9, 7.9, 8.6], "RPBE": [5.3, 6.6, 7.5], "range": [1.6, 1.3, 1.1], "range_without_RPBE": [0.3, 0.2, 0.2]}}, "backward": {"rev-vdW-DF2_zero_point_change_to_the_top_eV": 0.01, "rev-vdW-DF2_prefactor_over_the_top_at_300_°C_per_s": "2.5e+12", "log10_rate_constant_per_s": {"rev-vdW-DF2": [-14.1, -9.5, -6.3], "r²SCAN+rVV10": [-16.2, -11.2, -7.7], "optB88-vdW": [-14.6, -9.9, -6.6], "RPBE": [-15.5, -10.6, -7.2], "range": [2.1, 1.7, 1.4], "range_without_RPBE": [2.1, 1.7, 1.4]}}}, "in_rev-vdW-DF2": {"apart": {"CHOH*": "C to 2 Si", "CH*": "C to 1 Mo and 2 Si", "OH*": "O to 1 Si"}, "along_the_path": {"before": {"eV_against_the_top_on_the_structures_mesh": -0.07, "parting_C1–O3_Å": 1.55, "bonded": "C to 1 Mo and 1 Si; O to 1 Si"}, "top": {"eV_against_the_top_on_the_structures_mesh": 0.0, "parting_C1–O3_Å": 1.79, "bonded": "C to 1 Mo and 1 Si; O to 1 Si"}, "after": {"eV_against_the_top_on_the_structures_mesh": -2.15, "parting_C1–O3_Å": 2.87, "bonded": "C to 1 Mo and 2 Si; O to 1 Si"}}, "at_the_top": {"bonds_to_the_slab_Å": {"C1–Si(s)": [1.84], "C1–Mo(s)": [2.18], "O3–Si(s)": [1.8]}, "own_bonds_Å": {"C1–H2": 1.09, "O3–H4": 0.98}, "bader_charge_e": -1.43, "bader_charges_e": {"C1": -0.89, "H2": 0.08, "O3": -1.19, "H4": 0.57}, "work_function_eV": {"clean": 4.58, "with_it": 4.28}, "d_band_centre_of_the_bonded_atoms_when_clean_eV": -0.28, "largest_move_of_a_slab_atom_Å": 0.41, "wavenumbers_cm-1": "344i 162 249 451 470 589 710 776 887 1062 3065 3552", "structure_Å": "C1 0.00 0.00 0.62; H2 -0.54 -0.34 1.51; O3 1.50 0.38 1.53; H4 1.51 1.32 1.79; Mo(s) 0.39 -1.28 -1.10; Si(s) -0.58 1.41 -0.42; Si(s) 2.42 0.11 0.01"}}, "doubts": ["Some of these results are doubtful; see the notes after them."], "notes_on_the_results": {"doubts": ["CHOH* moves distant atoms of the slab by up to 0.43 Å, so its energy may include a change of the face itself.", "CH* moves distant atoms of the slab by up to 0.46 Å, so its energy may include a change of the face itself."]}, "run_times": ["a search for a fragment's poses with the learned potential PET-MAD (88 atoms): 164 s on 16 vCPUs (AMD EPYC).", "a search for a step's saddles with the learned potential PET-MAD (88 atoms): 971 s on 16 vCPUs (AMD EPYC).", "rev-vdW-DF2 search for a saddle and its ends in our DFT code, with the learned potential PET-MAD choosing the steps (88 atoms): 916 s on 16 vCPUs (AMD EPYC).", "rev-vdW-DF2 relaxation of a slab in our DFT code (84 atoms): 23 s on 16 vCPUs (AMD EPYC).", "rev-vdW-DF2 single point on a slab in our DFT code, with a search for lower electronic states, 3 runs (84 to 88 atoms): 16 to 263 s each on 16 vCPUs (AMD EPYC).", "r²SCAN+rVV10 single point on a slab in our DFT code, with a search for lower electronic states, 2 runs (84 to 88 atoms): 92 to 171 s each on 16 vCPUs (AMD EPYC).", "optB88-vdW single point on a slab in our DFT code, with a search for lower electronic states, 2 runs (84 to 88 atoms): 29 to 56 s each on 16 vCPUs (AMD EPYC).", "RPBE single point on a slab in our DFT code, with a search for lower electronic states, 2 runs (84 to 88 atoms): 41 to 51 s each on 16 vCPUs (AMD EPYC).", "searches for saddles and their ends with a learned potential, and not DFT (88 atoms): 7 s on one shared H100.", "rev-vdW-DF2 force constants of an adsorbate by finite differences in our DFT code (88 atoms): 395 s on 16 vCPUs (AMD EPYC)."]}